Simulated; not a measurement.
{"formula": "In", "space_group": "I4/mmm", "property": "relaxed structure and ground state", "method": {"name": "PBE", "program": "dft", "in_general": "The crystal is relaxed with density functional theory in a plane-wave PAW code, using PBE, a GGA functional, with spin. DFT starts from a learned potential's guess (PET-MAD or PET-OMat) where that lies near the starting structure, and from the starting structure too where the guess goes far. A few collinear magnetic orders are tried wherever a moment survives, and the relaxation keeps the starting symmetry unless such an order lowers it. All this is at 0 K, for perfectly ordered crystals, without zero-point energy, spin–orbit coupling, a Hubbard U or long-range dispersion forces."}, "values": {"volume_Å3_per_atom": 27.51, "density_g_per_cm3": 6.93, "formation_energy_eV_per_atom": 0.0, "band_gap_eV": 0.0, "magnetic_order": "none"}, "structure": {"cell": {"a": 3.334, "c": 4.95}, "sites": [["In", "2a", 0, 0, 0]], "relaxed_in": "PBE", "starting_structure": "a measured one from the Crystallography Open Database", "before_relaxation": {"space_group": "I4/mmm", "cell": {"a": 3.251, "c": 4.947}, "sites": [["In", "2a", 0, 0, 0]]}}, "measured": ["Measured at an unlisted temperature: a = 3.251 Å and c = 4.947 Å (Moshopoulou et al., Acta Crystallographica B, 2006; COD 2100456). The relaxed volume is 5.2% larger."], "notes_on_the_results": {"notes": ["Relaxed In: space group I4/mmm, 1 atom in the primitive cell, 27.51 Å³ per atom, 6.93 g/cm³", "Neighbours: In has 12 In (4 at 3.33 and 8 at 3.42 Å) [cuboctahedron].", "Formation energy: 0.000 eV per atom, from tetragonal In (space group I4/mmm).", "Magnetism: no moments survive from a start with parallel spins.", "Band gap (PBE): none, so it is a metal. The density of states at the Fermi level, averaged over about 0.1 eV, is 0.45 per eV per atom."]}, "run_times": {"this_calculation": ["PBE single point (1 atom, 7×7×7 k-mesh, spin-polarised): 1 s on 4 vCPUs (AMD EPYC).", "PBE relaxation, 3 runs (1 atom): from 9 s (3,456 k-points, 10 steps) to 16 s (20×20×20 k-mesh, 7 steps) on 4 vCPUs (AMD EPYC), summing to 34 s.", "PBE single point with band energies (1 atom, 12×12×12 k-mesh, bands at 641 k-points): 3 s on 4 vCPUs (AMD EPYC).", "Together these used 2.5 vCPU-minutes."]}}